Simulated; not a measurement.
{"formula": "Sr2Al6O11", "space_group": "Pnnm", "property": "point defect", "of": {"defect": "Fe on Al's site", "site": ["Al", "8h", 0.1191, 0.286, 0.2054]}, "method": {"name": "r²SCAN supercell at one k-point, searched from several starting structures in PBEsol, corrected for its size, and set against HSE06's band edges", "program": "VASP 6.6.1, with our DFT code for the band edges and the permittivity, and pydefect 0.10.1 for the correction", "known_error": "Twenty-nine levels of Ti to Cu, nearly all in tetrahedral semiconductors, were 0.2 eV from measured ones on average, but both in gaps of over 3.5 eV were 0.8 too high; formation energies were 0.5 eV off for Schottky and Frenkel pairs, nearly all in halides, and a like calculation of neutral oxygen vacancies was 0.8 eV off."}, "notes": ["Only the nearest neighbours are listed, so longer bonds may be left out. An element's sites are numbered in the order in which the structure lists them.", "The remaining notes are on the crystal's structure and ground state.", "The gap in r²SCAN is typically 20 to 30% too narrow, by our tests."], "caution": "Some of these results are doubtful; see the notes after them.", "structure": {"cell": {"a": 4.883, "b": 21.936, "c": 8.404}, "sites": [["Sr", "4g", 0.0392, 0.1545, 0], ["Sr", "4g", 0.3818, 0.6386, 0], ["Al", "2a", 0, 0, 0], ["Al", "2c", 0, 0.5, 0], ["Al", "4e", 0, 0, 0.3331], ["Al", "8h", 0.0085, 0.4256, 0.321], ["Al", "8h", 0.1191, 0.286, 0.2054], ["O", "4g", 0.062, 0.2966, 0], ["O", "4g", 0.3294, 0.4551, 0], ["O", "4g", 0.3267, 0.0558, 0], ["O", "8h", 0.0033, 0.6537, 0.3187], ["O", "8h", 0.0246, 0.7843, 0.2629], ["O", "8h", 0.1504, 0.9513, 0.163], ["O", "8h", 0.1773, 0.5482, 0.1583]], "relaxed_in": "r²SCAN", "starting_structure": "a measured one from the Crystallography Open Database"}, "values": {"stable_charges": null, "transition_levels": null, "formation_energy_with_fermi_level_at_valence_band_top_eV": null, "formation_energy_with_fermi_level_in_mid_gap_eV": null}, "ground_state": {"method": "r²SCAN", "program": "our DFT code", "energy_above_hull_meV_per_atom": 0, "magnetic_order": "none"}, "notes_on_the_results": {"notes": ["Charges from +1 to −3 were calculated, in a supercell of 152 atoms whose images lie 9.7 Å apart. There, at one mean-value k-point, away from Γ, VASP relaxed 140 defect structures with PBEsol, and then, with r²SCAN, the best at each charge that the defect held. A relaxation stops, often at its first step in the second functional, once it is predicted to gain under 4 meV more in the first or 8 meV in the second, and that gain is counted. One that runs out of steps may have up to 50 meV left. The size correction (after Kumagai and Oba) uses a static permittivity of 9.9 to 11.2 by axis. Each of three sites of Al had its own search through the charges. The numbers here are for the site Al5, on which the defect costs least in PBEsol at a charge of −1. Of the five sites that Al has, only three were calculated.", "The band edges are HSE06's, by our DFT code, 5.9 eV apart. Aligned by the mean electrostatic potential, HSE06's valence-band top lies 0.83 eV below r²SCAN's, and its conduction-band bottom 0.16 eV above r²SCAN's, whose gap is 4.95 eV with the supercell's settings. Unless it is said below, a deep level stays put while those edges move, so its depth changes by that edge's shift.", "The defect's levels aren't settled, since at a charge of −2 a run didn't finish or didn't settle.", "The study goes on without counting those runs of the defect, so none of the numbers below is settled. As the Fermi level rises through the gap, the defect's charge goes from +1 to 0, then −1, then −2. (+1/0) lies 0.87 eV above the valence-band top and 5.07 eV below the conduction-band bottom. (0/−1) lies 4.18 eV above the valence-band top and 1.75 eV below the conduction-band bottom. (−1/−2) lies 5.71 eV above the valence-band top and 0.22 eV below the conduction-band bottom.", "At a charge of −1, with four unpaired electrons and 92% of the atoms' spin on one Fe, it has 4 O at 1.91 to 2.02 Å, where Al had 4 O at 1.74 to 1.76 Å. At a charge of −2, with three unpaired electrons and 94% of the atoms' spin on one Fe, it has 3 O at 1.90 to 2.14 Å, where Al had 4 O at 1.74 to 1.76 Å (of which 1 O is now 2.43 Å away), and lies 0.4 Å off the site. At a charge of 0, with five unpaired electrons and 84% of the atoms' spin on one Fe, it has 4 O at 1.85 to 1.88 Å, where Al had 4 O at 1.74 to 1.76 Å. At a charge of +1, with four unpaired electrons and 84% of the atoms' spin on one Fe, it has 4 O at 1.76 to 1.81 Å, where Al had 4 O at 1.74 to 1.76 Å.", "Formation energy, not settled: 0.52 eV with the Fermi level in mid-gap (−0.34 eV at the valence-band top and −1.45 eV at the conduction-band bottom), under the conditions of growth that favour the defect most, with chemical potentials, counted from the elements at 0 K, of −2.57 eV for Fe and −6.67 eV for Al, in equilibrium with solid Sr₄Al₁₄O₂₅ from the Materials Project and solid SrFe₂O₄ (structure by analogy). Where the energy is below zero, the defect would form until it had moved the Fermi level.", "At a charge of −1 the defect can capture a hole from the valence-band top, which frees 4.18 eV. Its luminescence isn't settled, since its levels aren't, so these numbers are only for information. The atoms then move, by 4.2 amu^½ Å in mass-weighted distance, and give 1.38 eV to phonons, so the emission peaks at 2.80 eV. Of that relaxation, 0.27 eV is the correction for the cell's size, mostly for the ions' polarisation beyond it. The motion and its forces are only those within the cell. By the forces that set off that motion, the phonons' mean energy is 69 meV, and so the Huang–Rhys factor is 20. That makes the band 0.73 eV wide at half its height in the cold, and 0.78 eV at 300 K. The two states' parabolas cross 1.4 eV up, which is the classical barrier to capture without light. Any error in HSE06's gap passes into these energies.", "At a charge of −2 and −3 at least one starting structure didn't settle, or rearranged the whole cell, and is left out. Where Fe has a partly filled d or f shell, its levels are less sure, since r²SCAN misplaces such a shell. That near the conduction-band bottom, and at so high a charge, (−1/−2) may not lie in the gap at all, given the error of the correction for the cell's size.", "The levels on the other sites are only for information, and are from r²SCAN's energies, counted from HSE06's valence-band top. On Al1 it costs as much in mid-gap, and has (+1/0) at 1.50 eV; (0/−1) at 4.05 eV, though that isn't settled. On Al2 it costs 0.24 eV more in mid-gap, and has (+2/+1) at 1.08 eV; (+1/0) at 2.22 eV; (0/−1) at 4.68 eV, though that isn't settled. On Al1 the levels aren't settled, since at a charge of +3, +2, −2 and −3 a run didn't finish or didn't settle. On Al2 the levels aren't settled, since at a charge of +3, +2, +1, −1 and −3 a run didn't finish or didn't settle. So a lower state on another site may have been missed."]}, "run_times": {"this_property": ["Our DFT code, r²SCAN single point (76 atoms, 12 k-points): 35 s on 4 vCPUs (Intel Xeon 6975P-C).", "Our DFT code, HSE06 single point with band energies (76 atoms, 8 k-points, bands at 4 k-points): 5.3 min on 32 vCPUs (AMD EPYC).", "Our DFT code, r²SCAN single point with band energies (76 atoms, 24 k-points, bands at 4 k-points): 20 s on 16 vCPUs (AMD EPYC).", "Our DFT code, r²SCAN DFPT Γ-point phonons, permittivity and Born charges with their ground state (76 atoms, 12 k-points, further k-points of its own for the field's response): 8.7 min on 16 vCPUs (AMD EPYC).", "pydefect, finite-size charge corrections, 105 runs: 2 to 5 s each on 4 vCPUs, summing to 4.8 min.", "Its runs, timed or not, include those on the perfect crystal, and any on an element, but not those behind its hull of competing phases."]}}